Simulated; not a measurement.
{"formula": "PbV(PO4)2", "space_group": "C2/m", "property": "refractive index and optical absorption", "method": {"name": "r²SCAN+U by independent particles, moved to HSE06's gap, without excitons, local fields, phonons or spin–orbit coupling", "program": "dft", "known_error": "We have no test on magnets, and in our tests on 54 other crystals with direct gaps over 1.2 eV, it missed the refractive index measured below the gap by 3% on average."}, "notes": ["The onsets share the error of HSE06's gap. In our tests on seven magnetic oxides of Ti or V, HSE06's gap was 0.9 to 2.2 eV wider than the measured one.", "The remaining notes are on the crystal's structure and ground state.", "r²SCAN+U can choose the wrong magnetic order, or give one to a crystal that really has none.", "A U can give moments to a compound with one d electron that really has none, as it does the metal SrVO₃, and VO₂, whose ions really pair."], "caution": "Some of these results are doubtful; see the notes after them.", "structure": {"cell": {"a": 8.01, "b": 5.207, "c": 7.432, "beta": 94.33}, "sites": [["Pb", "2a", 0, 0, 0], ["V", "2c", 0, 0, 0.5], ["P", "4i", 0.3671, 0, 0.7145], ["O", "4i", 0.2257, 0, 0.5601], ["O", "4i", 0.3061, 0, 0.9017], ["O", "8j", 0.0265, 0.2564, 0.3102]], "relaxed_in": "r²SCAN+U (U = 1 eV on V)", "starting_structure": "a calculated one from the Open Quantum Materials Database"}, "values": {"refractive_index_at_long_wavelengths": 1.93, "electronic_permittivity": 3.72, "refractive_index_at_589_nm": 1.99, "refractive_index_at_589_nm_by_polarisation": {"along b": 1.92, "at 20° from c": 1.95, "at 24° from a": 2.09}, "birefringence_at_long_wavelengths": 0.141, "birefringence_at_589_nm": 0.169, "abbe_number": 20, "onset_of_direct_absorption_at_1_per_μm_eV": 3.82, "onset_above_band_gap_eV": 0.83, "onset_of_direct_absorption_at_10_per_μm_eV": 3.99, "direct_absorption_at_589_nm_per_μm": 0, "efficiency_of_an_ideal_solar_cell_0.5_μm_thick_by_direct_absorption_percent": 1.4}, "ground_state": {"method": "r²SCAN+U", "program": "dft", "energy_above_hull_meV_per_atom": 0, "magnetic_order": "antiferromagnetic"}, "notes_on_the_results": {"notes": ["Every transition is moved up by 1.55 eV, which makes the least direct gap 3.02 eV, as in HSE06. The band gap in HSE06 is 2.98 eV, and without phonons nothing is absorbed between the two.", "The transition across r²SCAN+U's least direct gap is forbidden or nearly so: its Kane energy 2|p|²/m is under 0.01 eV. No transition at that point up to 3.0 eV higher has a mean Kane energy of 1 eV.", "Direct absorption that is under 1 per μm, but can still matter in a thick piece, begins at the least direct gap of 3.02 eV.", "Some polarisation reaches 1 per μm at 3.06 eV, but from 3.27 to 3.80 eV none does, and only at 3.84 eV do they all. The first polarisation lies at 46° from b and the last at 38° from c, 76° apart. In between, the strongest absorption falls back to 0.00 per μm, at 3.60 eV.", "Up to 10 eV, the mean ε₂, smoothed by 0.1 eV, has 5 peaks, of which the lowest in energy and the most prominent are 2.9 at 4.8 eV, 2.2 at 5.6 eV, 3.7 at 8.2 eV and 4.5 at 9.2 eV.", "Sunlight (AM1.5G) offers 1.9 mA/cm² above the band gap of 2.98 eV, of which a film 500 nm thick on a mirror, with no reflection at its front, absorbs 0.6. With only the radiative loss of a perfect absorber with that gap, a film's efficiency would be 1.4%. That is as uncertain as the absorption near the edge.", "The shift exceeds the gap that it corrects, so the strength of the absorption near the edge is uncertain. Where that absorption is strong, the index is uncertain too, even at long wavelengths. In a magnet one shift for all transitions is crude, and those within an ion's own shell, which colour many such crystals, are missing. If p, d or f levels of Pb form a band edge, spin–orbit coupling mixes them, which can brighten a weak or forbidden transition, though not one that parity forbids, and can shrink the spread between polarisations.", "A weaker band lies below the main absorption, and the onset at 1 per μm may be either's."]}, "run_times": {"this_property": ["HSE06 single point with band energies (24 atoms, 32 k-points, bands at 2 k-points, spin-polarised): 49 s on 16 vCPUs (AMD EPYC).", "r²SCAN+U single point with independent-particle optics (24 atoms, 128 k-points, 164 bands, k·p interpolation between the k-points, spin-polarised): 1.9 min on 16 vCPUs (AMD EPYC).", "r²SCAN+U single point with independent-particle optics (24 atoms, 128 k-points, 1 k-point for the optics, 41 empty bands, spin-polarised): 33 s on 16 vCPUs (AMD EPYC).", "Together these used 52 vCPU-minutes."]}}